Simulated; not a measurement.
{"formula": "Al2O3", "space_group": "Pbcn", "property": "orbital make-up of the electronic states", "method": {"name": "r²SCAN, with Löwdin's projections of the states", "program": "our DFT code", "known_error": "In our tests on 61 crystals, our DFT code and VASP agreed within 0.05 eV on a centre and 1 point on a share nine times in ten, but another choice of orbitals often changes a share by 10 to 60% of itself, and typically moves a centre by 0.1 eV, or by 0.3 for an early metal's d and 0.7 for a metal's p."}, "notes": ["Our DFT code projects the states on free atoms' orbitals, made orthogonal by Löwdin's method, and our own script averages over energy, so counts and shares are approximate.", "A shell's centre is the mean energy of the middle 80% of its filled states, over all its element's atoms, and its marks are the means around their 10% and 90% points. Its count includes its share of the bonds, so a formally empty shell has one too.", "What a shell has below the lowest energy that is counted, as in the 2s bands of N, O and F, is left out, so its count can be short.", "Energies are from the valence-band top, and states are counted down to −12 eV. A shell may have gaps between its marks, so its centre is a mean and needn't be a level. Weight in a distant band can pull a mark far out, and the centre too.", "The shares of the highest filled and the lowest empty state are means over any states that are degenerate with them. Those within 0.3 eV can differ, since a flatter band nearby can outweigh that state.", "The remaining notes are on the crystal's structure and ground state.", "The gap in r²SCAN is typically 20 to 30% too narrow, by our tests."], "caution": "Some of these results are doubtful; see the notes after them.", "values": {"filled_shells": {"Al 3p": {"electrons_per_atom": 0.7, "centre_eV": -3.8, "lower_mark_eV": -5.9, "upper_mark_eV": -1.3}, "O 2p": {"electrons_per_atom": 5.2, "centre_eV": -2.6, "lower_mark_eV": -5.7, "upper_mark_eV": -0.5}}, "shares_within_0.3_eV_of_the_valence_band_top_percent": {"O 2p": 96, "Al 3p": 2, "the rest": 2}, "shares_within_0.3_eV_of_the_conduction_band_bottom_percent": {"Al 3p": 6, "O 2p": 2, "the rest": 91}, "shares_of_the_highest_filled_state_percent": {"O 2p": 95, "Al 3p": 2, "the rest": 3}, "shares_of_the_lowest_empty_state_percent": {"Al 3p": 2, "the rest": 98}}, "structure": {"cell": {"a": 7.018, "b": 4.798, "c": 4.939}, "sites": [["Al", "8d", 0.1093, 0.2479, 0.031], ["O", "4c", 0, 0.9501, 0.25], ["O", "8d", 0.1541, 0.393, 0.3981]], "relaxed_in": "r²SCAN", "starting_structure": "a calculated one from the Materials Project"}, "ground_state": {"method": "r²SCAN", "program": "our DFT code", "energy_above_hull_meV_per_atom": 101, "magnetic_order": "none"}, "notes_on_the_results": {"notes": ["The rest of the states lies in shells that aren't named, such as most elements' outer s, or in no orbital, as between the atoms. At the conduction-band bottom it is so large that the named shells are a poor description.", "The remaining notes are on the crystal's structure and ground state.", "The crystal lies 101 meV per atom above another structure of this formula, a measured one (COD 2300448) in space group R-3c."]}, "run_times": {"this_property": ["Our DFT code, r²SCAN single point with density of states (20 atoms, 120 k-points, 1,056-point k-mesh for the density of states): 14 s on 16 vCPUs (AMD EPYC)."]}}